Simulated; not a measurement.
{"formula": "Fe3Ni4", "space_group": "I4/mmm", "property": "orbital make-up of the electronic states", "method": {"name": "r²SCAN, with Löwdin's projections of the states", "program": "our DFT code", "known_error": "In our tests on 61 crystals, our DFT code and VASP agreed within 0.05 eV on a centre and 1 point on a share nine times in ten, but another choice of orbitals often changes a share by 10 to 60% of itself, and typically moves a centre by 0.1 eV, or by 0.3 for an early metal's d and 0.7 for a metal's p."}, "notes": ["Our DFT code projects the states on free atoms' orbitals, made orthogonal by Löwdin's method, and our own script averages over energy, so counts and shares are approximate.", "A shell's centre is the mean energy of the middle 80% of its filled states, over all its element's atoms, and its marks are the means around their 10% and 90% points. Its count includes its share of the bonds, so a formally empty shell has one too.", "Energies are from the Fermi level, and states are counted down to −12 eV. A shell may have gaps between its marks, so its centre is a mean and needn't be a level. Weight in a distant band can pull a mark far out, and the centre too.", "Densities of states are of both spins, and are converged to about 5%, except beside narrow peaks and in dips. Those at the Fermi level are averaged over about 0.1 eV, so beside a steep edge they take in its tail.", "The rest of the states lies in shells that aren't named, such as most elements' outer s, or in no orbital, as between the atoms. Most metals' empty p shells aren't projected on, so their neighbours' counts and shares take in part of that weight.", "The remaining notes are on the crystal's structure and ground state.", "r²SCAN puts the magnetic metals Cr, Fe and Co too low in energy beside many of their compounds, so one that has been made can seem unstable, most of all where that element is among its competing phases.", "r²SCAN can give a metal moments that are too large, or that the real one lacks, and can choose the wrong order."], "structure": {"cell": {"a": 2.864, "c": 19.102}, "sites": [["Fe", "2a", 0, 0, 0], ["Fe", "4e", 0, 0, 0.2892], ["Ni", "4e", 0, 0, 0.1429], ["Ni", "4e", 0, 0, 0.4316]], "relaxed_in": "r²SCAN", "starting_structure": "a calculated one from the Alexandria database"}, "values": {"filled_shells": {"Fe 3d": {"electrons_per_atom": 6.6, "centre_eV": -3.25, "lower_mark_eV": -5.2, "upper_mark_eV": -1.2}, "Ni 3d": {"electrons_per_atom": 8.8, "centre_eV": -2.22, "lower_mark_eV": -4.1, "upper_mark_eV": -0.6}}, "states_at_the_fermi_level_per_eV_per_atom": 0.75, "mean_states_per_eV_per_atom_in_ranges_from_the_fermi_level": {"−1.5 to 0 eV": 1.27, "−0.3 to 0 eV": 1.21, "0 to 0.3 eV": 0.59, "0 to 1.5 eV": 0.84}, "shares_at_the_fermi_level_percent": {"Ni 3d": 70, "Fe 3d": 16, "the rest": 14}, "states_at_the_fermi_level_per_eV_per_atom_of_its_element": {"Fe 3d": 0.28, "Ni 3d": 0.91}}, "ground_state": {"method": "r²SCAN", "program": "our DFT code", "energy_above_hull_meV_per_atom": 84, "magnetic_order": "ferromagnetic"}, "notes_on_the_results": {"notes": ["Within 1.5 eV of the Fermi level the density of states, per eV and atom and averaged over about 0.1 eV, is highest (1.98) at the lower end of that range. Within 1.5 eV of the Fermi level it is lowest (0.56) at +0.15 eV.", "The remaining notes are on the crystal's structure and ground state.", "Another structure of this formula, one from Alexandria in space group Immm, lies 62 meV per atom below the crystal."]}, "run_times": {"this_property": ["Our DFT code, r²SCAN single point with density of states (7 atoms, 13×13×13 k-mesh, 23×23×23 k-mesh for the density of states, spin-polarised): 78 s on 16 vCPUs (AMD EPYC)."]}}